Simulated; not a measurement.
{"formula": "Mg2PSe", "space_group": "Cmmm", "property": "orbital make-up of the electronic states", "method": {"name": "r²SCAN, with Löwdin's projections of the states", "program": "our DFT code", "known_error": "In our tests on 61 crystals, our DFT code and VASP agreed within 0.05 eV on a centre and 1 point on a share nine times in ten, but another choice of orbitals often changes a share by 10 to 60% of itself, and typically moves a centre by 0.1 eV, or by 0.3 for an early metal's d and 0.7 for a metal's p."}, "notes": ["Our DFT code projects the states on free atoms' orbitals, made orthogonal by Löwdin's method, and our own script averages over energy, so counts and shares are approximate.", "A shell's centre is the mean energy of the middle 80% of its filled states, over all its element's atoms, and its marks are the means around their 10% and 90% points. Its count includes its share of the bonds, so a formally empty shell has one too.", "Energies are from the valence-band top, and states are counted down to −17 eV. A shell may have gaps between its marks, so its centre is a mean and needn't be a level. Weight in a distant band can pull a mark far out, and the centre too.", "The shares of the highest filled and the lowest empty state are means over any states that are degenerate with them. Those within 0.3 eV can differ, since a flatter band nearby can outweigh that state.", "These states are calculated without spin–orbit coupling, which would split Se 4p.", "The remaining notes are on the crystal's structure and ground state.", "The gap in r²SCAN is typically 20 to 30% too narrow, by our tests."], "caution": "Some of these results are doubtful; see the notes after them.", "values": {"filled_shells": {"P 3p": {"electrons_per_atom": 4.5, "centre_eV": -2.37, "lower_mark_eV": -5.3, "upper_mark_eV": -0.5}, "Se 4p": {"electrons_per_atom": 5.4, "centre_eV": -2.58, "lower_mark_eV": -4.4, "upper_mark_eV": -1.1}}, "shares_within_0.3_eV_of_the_valence_band_top_percent": {"P 3p": 75, "Se 4p": 17, "the rest": 8}, "shares_within_0.3_eV_of_the_conduction_band_bottom_percent": {"P 3p": 11, "Se 4p": 3, "the rest": 86}, "shares_of_the_highest_filled_state_percent": {"P 3p": 81, "Se 4p": 14, "the rest": 5}, "shares_of_the_lowest_empty_state_percent": {"P 3p": 10, "the rest": 90}}, "structure": {"cell": {"a": 7.556, "b": 10.117, "c": 4.446}, "sites": [["Mg", "4e", 0.25, 0.25, 0], ["Mg", "4h", 0.2145, 0, 0.5], ["P", "4g", 0.3553, 0, 0], ["Se", "4j", 0, 0.2025, 0.5]], "relaxed_in": "r²SCAN", "starting_structure": "a calculated one from the Alexandria database"}, "ground_state": {"method": "r²SCAN", "program": "our DFT code", "energy_above_hull_meV_per_atom": 108, "magnetic_order": "none"}, "notes_on_the_results": {"notes": ["The rest of the states lies in shells that aren't named, such as most elements' outer s, or in no orbital, as between the atoms. At the conduction-band bottom it is so large that the named shells are a poor description. Most metals' empty p shells aren't projected on, so their neighbours' counts and shares take in part of that weight."]}, "run_times": {"this_property": ["Our DFT code, r²SCAN single point with density of states (8 atoms, 96 k-points, 1,053-point k-mesh for the density of states): 11 s on 16 vCPUs (Intel Xeon)."]}}